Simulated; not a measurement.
{"formula": "RbCdSb", "space_group": "P6_3/mmc", "property": "spin–orbit splittings at the band edges", "method": {"name": "r²SCAN with spin–orbit coupling", "program": "dft", "known_error": "In our tests on 11 semiconductors with no atom heavier than tellurium, r²SCAN's split-off energies were typically 5% under the measured ones (in Carrier and Wei, arXiv:cond-mat/0403409), while its gaps are usually too narrow, and its spin splittings have had only one test against measurement (Sakano et al., arXiv:1205.3005)."}, "notes": ["The bands, and so the gap, were made self-consistent with spin–orbit coupling, with no atom moved.", "The crystal has an inversion, which with time reversal keeps every level twofold, so no band's spins are split.", "The remaining notes are on the crystal's structure and ground state.", "The ground state's two gaps alone don't show whether spin–orbit coupling has inverted the bands.", "With spin–orbit coupling a gap in r²SCAN+rVV10 is usually too narrow, unless the bands are inverted, so it needn't be nearer the real one than the gap without."], "caution": "The crystal's structure or ground state is in some doubt; see the notes after the results.", "values": {"r²SCAN_gap_without_the_coupling_eV": 0.5, "r²SCAN_gap_with_the_coupling_eV": 0.31, "valence_top_at": "Γ", "conduction_bottom_at": "Γ", "valence_spin_splitting_meV": 0, "valence_spin_splitting_coefficient_α_eV_Å": 0, "conduction_spin_splitting_meV": 0, "conduction_spin_splitting_coefficient_α_eV_Å": 0}, "structure": {"cell": {"a": 4.831, "c": 10.785}, "sites": [["Rb", "2a", 0, 0, 0], ["Cd", "2c", "1/3", "2/3", 0.25], ["Sb", "2d", "1/3", "2/3", 0.75]], "relaxed_in": "r²SCAN+rVV10", "starting_structure": "a calculated one from the Open Quantum Materials Database"}, "ground_state": {"method": "r²SCAN+rVV10", "program": "dft", "energy_above_hull_meV_per_atom": 13, "magnetic_order": "none"}, "notes_on_the_results": {"notes": ["Without the coupling, neither edge is a threefold level that lies clear of the other bands, so no split-off energy is given.", "The remaining notes are on the crystal's structure and ground state.", "The crystal lies 13 meV per atom above another structure of this formula, one built by analogy with a form of KCdSb, in space group P4/nmm.", "In r²SCAN+rVV10, a gap as narrow as this crystal's is often half the real one, or less."]}, "run_times": {"this_property": ["r²SCAN single point, 2 runs (6 atoms): 8 s (75 k-points) and 16 s (256 k-points) on 4 vCPUs (Intel Xeon).", "r²SCAN single point with band energies, 2 runs (6 atoms, 147 k-points): 12 s (bands at 3 k-points) and 25 s (bands at 72 k-points) on 4 vCPUs (Intel Xeon).", "r²SCAN+SOC single point with band energies (6 atoms, 108 k-points, with a search for the band edges over many further k-points): 10 s on 16 vCPUs (Intel Xeon).", "Together these used 6.7 vCPU-minutes."]}}